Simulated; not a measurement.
{"formula": "Co2Pd3", "space_group": "R-3m", "property": "Bader charges", "method": {"name": "r²SCAN, with Bader's analysis of the density", "program": "our DFT code", "known_error": "In our tests on over 100 crystals, our DFT code's and VASP's mean charges of an element differed by 0.01 e in the median, and by about 0.3 e at most, in perchlorates, where our DFT code's match a calculation with all the electrons."}, "notes": ["Sites are numbered by element in the order of the structure's list, and are given only where an element's atoms differ by 0.05 e or more.", "A Bader charge is not an oxidation state: in a salt it's usually smaller, and in an alloy it also counts how the atoms share the space.", "Our own script averages the atoms' charges, and gives any maximum of the density on a bond between two like atoms of a non-metal or metalloid to those atoms.", "Electrons between the atoms, as in an electride, count as an atom's unless the density has a maximum there.", "The remaining notes are on the crystal's structure and ground state.", "r²SCAN puts the magnetic metals Cr, Fe and Co too low in energy beside many of their compounds, so one that has been made can seem unstable, most of all where that element is among its competing phases.", "r²SCAN can give a metal moments that are too large, or that the real one lacks, and can choose the wrong order."], "structure": {"cell": {"a": 2.692, "c": 32.246}, "sites": [["Co", "6c", 0, 0, 0.1959], ["Pd", "3a", 0, 0, 0], ["Pd", "6c", 0, 0, 0.406]], "relaxed_in": "r²SCAN", "starting_structure": "a calculated one from the Alexandria database"}, "values": {"mean_charges_e": {"Co": 0.19, "Pd": -0.13}, "charges_of_unlike_sites_e": {"Pd1": -0.05, "Pd2": -0.17}, "mean_basin_volumes_Å3": {"Co": 11.5, "Pd": 14.8}}, "ground_state": {"method": "r²SCAN", "program": "our DFT code", "energy_above_hull_meV_per_atom": 74, "magnetic_order": "ferromagnetic"}, "run_times": {"this_property": ["Our DFT code, r²SCAN single point with Bader charges (5 atoms, 1,568 k-points, spin-polarised): 82 s on 4 vCPUs (AMD EPYC)."]}}